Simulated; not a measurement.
{"subject": "Diffusion of one Pd adatom on Rh(100)", "series": ["Adatoms on Rh(100), in which the adatom changes", "Pd adatoms on metals' fcc (100) faces, in which the substrate's metal changes"], "substrate": "The cell has Rh₈₀ and one adatom, in 10.71 × 10.71 Å at 90°, and is 23.1 Å high. It was cut from the fcc crystal (a = 3.788 Å in r²SCAN+rVV10), with close-packed rows along x, and its lowest 32 atoms are held. The clean slab was relaxed in each semilocal method, also from one random shake, which found nothing lower by over 0.02 eV. No other reconstruction was tried, whatever the real face does.", "method": {"r²SCAN+rVV10": "Plane-wave PAW in the DFT code, with a cutoff of 450 eV (the middle of a smooth one), 3 × 3 k-points centred on Γ, Gaussian smearing of 0.15 eV extrapolated to zero, and a dipole correction. Spin is collinear, with a free moment. Each site and saddle is converged to 0.03 eV/Å on DFT's own forces, and each saddle's DFT curvature along its path is negative or nearly zero, unless a doubt says otherwise. Forces had an SCF tolerance of 1e-6 eV an atom, which is looser than the default. Each energy had the default, and the program's search for lower electronic states.", "PBEsol": "Converged in the same way at its own lattice constant (-0.2%), with a cutoff of 420 eV. Its points began at r²SCAN+rVV10's, and it had no search of its own for other sites or paths.", "RPBE": "Converged in the same way at its own lattice constant (+1.7%), with a cutoff of 420 eV. Its points began at r²SCAN+rVV10's, and it had no search of its own for other sites or paths.", "search": "The learned potential PET-MAD-S v1.6.0, corrected to this case's 10 r²SCAN+rVV10 points, proposed the structures. From 5 unlike places it found 1 site and traced 1 path between sites, and 2 exchanges with one surface atom, of which DFT followed the lowest if it came within about 0.6 eV of the hops. Every energy here is DFT's, but which sites a saddle joins, and the stability of each point in other directions, rest on that corrected potential. An exchange that DFT didn't follow can still end far below the adatom's lowest site.", "left_out": "The energies have no zero-point or thermal part, and no spin–orbit coupling. The cell is neutral, and the surface has no defects but those named."}, "known_errors": ["Against 87 measured barriers on flat faces, mostly of metals, r²SCAN+rVV10's median error is 26% (0.08 eV), more often too high than too low, which misses our mark of 20%. Between cases that share an adatom or a substrate and differ by over 0.1 eV, it has the right order in 169 of 186 pairs, with a mean error of 47% of the mean difference. The measurements have errors too, and those of different laboratories sometimes differ severalfold. On the 67 that all three have, the median errors are 25% in r²SCAN+rVV10, 26% in PBEsol and 19% in RPBE.", "Against 26 measured adsorption energies of metal atoms, nearly all on metals, r²SCAN+rVV10's median error is 26% (0.53 eV; always guessing the measured median gives 15%), and it binds too strongly in 21. That misses our mark of 10%.", "A harder search from other starts, begun on another potential, was made for 24 random cases of this sort. It changed none of 31 barriers by over 0.03 eV, and 2 more had a value in only one of the searches. Rearranged structures are only met by chance, and it met one over 0.1 eV below the usual search's lowest in 1 of those cases. In one its lowest site was 1.6 eV (20%) higher.", "In 15 random cases on flat metals, two more layers with a finer k-mesh and more vacuum changed barriers by a mean of 0.01 eV (2% of their mean size) and at most 0.03 eV, and adsorption energies by a mean of 0.04 eV (1% or less of their mean size) and at most 0.14 eV. In 1 case the larger cell gave no barrier. In one more the two cells' lowest sites were unlike structures, 2.8 eV apart.", "In 11 random cases on flat metals, a wider cell changed barriers by a mean of 0.01 eV (3% of their mean size) and at most 0.07 eV, and adsorption energies by a mean of 0.04 eV (1% of their mean size) and at most 0.11 eV. In one more the two cells' lowest sites were unlike structures, 1.1 eV apart."], "meanings": "An adsorption energy is from the clean slab and the free atom, and is negative where the atom binds. A barrier for hopping is the highest saddle on the lowest route that was found from the adatom's lowest site to a copy of it, less that site's energy. A structure counts as rearranged, and not as a site, if an atom of the slab has left its place, or if the adatom lies over 2 Å below where it would touch the slab from above (by covalent radii).", "doubts": ["Some of these results are doubtful; see the notes after them."], "energies_eV": {"barrier for hopping, in the easiest direction": {"r²SCAN+rVV10": 0.794, "PBEsol": 0.826, "RPBE": 0.663}, "adsorption energy": {"r²SCAN+rVV10": -4.269, "PBEsol": -4.247, "RPBE": -3.111}}, "agreement_between_methods": ["The barrier for hopping spans 0.163 eV among these 3 methods, or 21% of their mean size.", "The adsorption energy spans 1.158 eV among these 3 methods, or 30% of their mean size.", "They agree on the sign of each energy that more than one of them gives."], "rates_per_second": {"about": "At 25, 100, 250 and 400 °C, for crossing one copy of that saddle from the site that its barrier counts from, by transition-state theory with no tunnelling or recrossing. Every method takes r²SCAN+rVV10's prefactors, which treat the adatom alone, on a held slab, as a quantum harmonic oscillator. The prefactors haven't been checked against measurements, and an error of 0.1 eV in a barrier changes a rate 49-fold at 25 °C and 5.6-fold at 400 °C.", "hopping, in the easiest direction": {"prefactor": "2.7e12, 2.7e12, 2.7e12, 2.7e12 (from vibrations of 3.0, 3.0 and 4.7 THz at the site, and 3.1 and 5.0 THz across the saddle)", "r²SCAN+rVV10": "1.0e-1, 5.2e1, 6.1e4, 3.1e6", "PBEsol": "3.0e-2, 1.9e1, 3.0e4, 1.8e6", "RPBE": "1.7e1, 3.0e3, 1.1e6, 3.0e7", "fastest_over_slowest": "5.7e2, 1.6e2, 37, 17"}}, "routes_in_r²SCAN+rVV10": {"barrier for hopping, in the easiest direction": "Routes of this height span the whole plane. On the corrected potential one of them has 1 move, of 2.7 Å, and advances by (0.0, 2.7) Å."}, "sites_and_saddles_in_r²SCAN+rVV10": {"lowest site": {"place": "a fourfold hollow", "nearest_neighbours_A": "4 Rh at 2.61", "height_over_the_clean_slab's_outermost_atom_A": 1.78, "most_displaced_atom_of_the_slab": "Rh, by 0.04 Å", "adatom's_Bader_charge_e": -0.07, "adatom's_Hirshfeld_moment_muB": 0.0, "change_in_the_work_function_eV": -0.24, "atoms_around_the_adatom_A": "Pd 0.00 0.00 0.00; Rh -1.36 -1.36 -1.76; Rh -1.36 1.36 -1.76; Rh 1.36 1.36 -1.76; Rh 1.36 -1.36 -1.76; Rh 0.00 0.00 -3.58"}, "saddle of the hop": {"energy_over_the_lowest_site_eV": 0.794, "place": "a bridge", "nearest_neighbours_A": "2 Rh at 2.47", "height_over_the_clean_slab's_outermost_atom_A": 2.0, "most_displaced_atom_of_the_slab": "Rh, by 0.09 Å", "adatom's_Bader_charge_e": -0.04, "adatom's_Hirshfeld_moment_muB": 0.0, "change_in_the_work_function_eV": -0.27, "adatom's_rough_share_of_the_motion_along_the_path": 0.97, "atoms_around_the_adatom_A": "Pd 0.00 0.00 0.00; Rh -1.43 0.00 -2.02; Rh 1.43 0.00 -2.02; Rh -1.35 -2.67 -1.98; Rh 1.35 -2.67 -1.98; Rh 1.35 2.67 -1.98; Rh -1.35 2.67 -1.98; Rh 0.00 -1.34 -3.80; Rh 0.00 1.34 -3.80"}}, "clean_surface": {"work_function_eV": {"r²SCAN+rVV10": 5.21, "PBEsol": 5.24, "RPBE": 4.9}, "top_layer's_d_band_centre_from_the_Fermi_level_eV": {"r²SCAN+rVV10": {"Rh": -1.83}}}, "free_atom": {"moment_muB": {"r²SCAN+rVV10": 0.0, "PBEsol": 0.0, "RPBE": 0.0}}, "notes_on_the_results": {"doubts": ["For the clean slab, the program warned in r²SCAN+rVV10 that it couldn't rule out a lower magnetic state.", "For the lowest site and saddle of the hop, the program warned in r²SCAN+rVV10 that it couldn't confirm the electronic state as the lowest."]}, "run_times": ["r²SCAN+rVV10 relaxation of a bulk metal in the DFT code (1 atoms): 9 s on 8 vCPUs (AMD EPYC).", "r²SCAN+rVV10 relaxation of a clean slab (80 atoms): 1,579 s on 16 vCPUs (AMD EPYC).", "search for sites and paths on the learned potential PET-MAD-S v1.6.0 (81 atoms): 279 s on 8 vCPUs (AMD EPYC).", "r²SCAN+rVV10 single points that steer the search in the DFT code, 3 runs (81 atoms): 22 to 29 s each on one H100.", "search for sites and paths on the learned potential PET-MAD-S v1.6.0, corrected to the DFT points so far, 2 runs (81 atoms): 293 to 338 s each on 8 vCPUs (AMD EPYC).", "r²SCAN+rVV10 points that settle a minimum, and its search for lower states, in the DFT code (81 atoms): 168 s on one H100.", "r²SCAN+rVV10 points that settle a saddle, and its search for lower states, in the DFT code (81 atoms): 150 s on one H100.", "r²SCAN+rVV10 single point of a clean slab, with the search for lower states, in the DFT code (80 atoms): 1,683 s on 16 vCPUs (AMD EPYC).", "r²SCAN+rVV10 states of a free atom in the DFT code (1 atoms): 108 s on 8 vCPUs (AMD EPYC).", "r²SCAN+rVV10 single points for the adatom's vibrations in the DFT code, 2 runs (81 atoms): 24 to 26 s each on one H100.", "PBEsol relaxation of a bulk metal in the DFT code (1 atoms): 8 s on 8 vCPUs (AMD EPYC).", "PBEsol relaxation of a clean slab, 2 runs (80 atoms): 23 to 301 s each on 16 vCPUs (AMD EPYC).", "PBEsol single point of a clean slab, with the search for lower states, in the DFT code (80 atoms): 259 s on 16 vCPUs (AMD EPYC).", "PBEsol states of a free atom in the DFT code (1 atoms): 14 s on 8 vCPUs (AMD EPYC).", "PBEsol points that settle a minimum, and its search for lower states, in the DFT code (81 atoms): 30 s on one H100.", "PBEsol points that settle a saddle, and its search for lower states, in the DFT code (81 atoms): 48 s on one H100.", "RPBE relaxation of a bulk metal in the DFT code (1 atoms): 8 s on 8 vCPUs (AMD EPYC).", "RPBE relaxation of a clean slab, 2 runs (80 atoms): 21 to 274 s each on 16 vCPUs (AMD EPYC).", "RPBE single point of a clean slab, with the search for lower states, in the DFT code (80 atoms): 300 s on 16 vCPUs (AMD EPYC).", "RPBE states of a free atom in the DFT code (1 atoms): 18 s on 8 vCPUs (AMD EPYC).", "RPBE points that settle a minimum, and its search for lower states, in the DFT code (81 atoms): 42 s on one H100.", "RPBE points that settle a saddle, and its search for lower states, in the DFT code (81 atoms): 45 s on one H100."]}